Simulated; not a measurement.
{"formula": "Ca2Au3Zn2", "space_group": "C2/m", "property": "relaxed structure and formation energy", "method": {"name": "r²SCAN", "program": "dft", "known_error": "On alloys and other crystals with few anions or none in our tests, it missed measured formation enthalpies by 0.05 eV per atom and volumes by 1.5% on average. Its competing phases and elements may have used any of our builds. Put on one zero, their energies agreed within 0.13 meV per atom in nine of ten, but about one magnetic run in fifty ended in another state."}, "notes": ["A learned potential took the relaxation's first steps, and DFT finished it. No distortion of lower symmetry was looked for, except any that an order of spins or orbitals brings, so the crystal may be unstable against one.", "The values with spin–orbit coupling rest on a further run, with no atom moved. All the others leave it out.", "The hull is built from a list of measured and predicted phases of these elements, in the same method. Most of those were relaxed by a learned potential and then loosely by DFT, which in a few left the potential's cell as it was.", "In our tests the cohesive energies of 22 transition metals missed by 0.4 eV per atom on average, and a compound carries its elements' errors in proportion.", "The states at the Fermi level are averaged over about 0.1 eV.", "A label such as Au1 counts that element's sites, in the structure's order.", "The formation energy is relative to fcc Ca, fcc Au and hcp Zn.", "Our list of phases has no other structure of this formula, so none was compared."], "values": {"formation_energy_eV_per_atom": -0.617, "energy_above_hull_meV_per_atom": 37, "cohesive_energy_eV_per_atom": 3.1, "band_gap_eV": 0.0, "states_at_fermi_level_per_eV_per_atom": 0.49, "unenhanced_sommerfeld_coefficient_mJ_per_K2_per_mol_of_atoms": 1.15, "density_g_per_cm3": 9.26, "volume_Å3_per_atom": 20.53, "magnetic_order": "none", "formation_energy_with_spin_orbit_eV_per_atom": -0.624, "band_gap_with_spin_orbit_eV": 0.0, "states_at_fermi_level_with_spin_orbit_per_eV_per_atom": 0.46, "dimensions_of_bonding": 3, "is_polar": false, "nearest_neighbours_Å": {"Zn–Zn": 2.57, "Au–Zn": 2.64, "Ca–Au": 3.0}, "neighbours": {"Ca": "8 Au at 3.00 to 3.52 Å and 5 Zn (1 at 3.23, 2 at 3.25 and 2 at 3.33 Å)", "Au1": "2 Zn at 2.66 Å (180° apart), 4 Au at 3.05 Å and 6 Ca (4 at 3.20 and 2 at 3.48 Å)", "Au2": "3 Zn (2 at 2.64 and 1 at 2.65 Å), 5 Ca (4 at 3.00 to 3.08 and 1 at 3.52 Å) and 2 Au at 3.05 Å", "Zn": "1 Zn at 2.57 Å, 4 Au (2 at 2.64, 1 at 2.65 and 1 at 2.66 Å) and 5 Ca (1 at 3.23, 2 at 3.25 and 2 at 3.33 Å)"}, "shortest_distances_of_other_pairs_Å": {"Ca–Ca": 3.8}, "lowest_mixture_of_other_formulas": [{"formula": "Ca3Au4Zn4", "space_group": "Immm", "share_of_atoms": 0.524, "formation_energy_eV_per_atom": -0.619, "structure_is_by_analogy": true}, {"formula": "Ca2Au3Zn", "space_group": "Cm", "share_of_atoms": 0.286, "formation_energy_eV_per_atom": -0.729, "structure_is_from": "OQMD"}, {"formula": "CaAu2Zn", "space_group": "Pnma", "share_of_atoms": 0.191, "formation_energy_eV_per_atom": -0.64, "structure_is_from": "OQMD"}], "energy_above_that_mixture_meV_per_atom": 37}, "structure": {"cell": {"a": 10.032, "b": 4.537, "c": 6.579, "beta": 106.3}, "sites": [["Ca", "4i", 0.3594, 0, 0.2147], ["Au", "2a", 0, 0, 0], ["Au", "4i", 0.3345, 0, 0.7372], ["Zn", "4i", 0.1028, 0, 0.4199]], "relaxed_in": "r²SCAN", "before_relaxation": {"source": "a calculated one from the Alexandria database", "space_group": "C2/m", "cell": {"a": 10.163, "b": 4.554, "c": 6.704, "beta": 106.85}, "sites": [["Ca", "4i", 0.3583, 0, 0.2162], ["Au", "2a", 0, 0, 0], ["Au", "4i", 0.3364, 0, 0.7448], ["Zn", "4i", 0.1046, 0, 0.4233]]}}, "notes_on_the_results": {"notes": ["No lower state came from starting with parallel spins."]}, "run_times": {"relaxation_and_ground_state": ["The learned potential PET-MAD, first guess at the structure, which DFT may not use (7 atoms): 14 s on 4 vCPUs (AMD EPYC).", "r²SCAN single point, 4 runs (7 atoms): from 11 s (72 k-points, spin-polarised) to 23 s (240 k-points, spin-polarised, light settings) on 4 vCPUs (AMD EPYC), summing to 63 s.", "r²SCAN single point (7 atoms, 648 k-points): 7 s on 16 vCPUs (AMD EPYC).", "r²SCAN relaxation, 2 runs (7 atoms): 13 s (288 k-points, 5 steps) and 15 s (648 k-points, 4 steps) on 16 vCPUs.", "r²SCAN single point with band energies (7 atoms, 288 k-points, bands at 432 k-points): 10 s on 16 vCPUs (AMD EPYC).", "r²SCAN single point with density of states (7 atoms, 162 k-points, 1,296-point k-mesh for the density of states): 14 s on 16 vCPUs (Intel Xeon).", "r²SCAN+SOC single point with density of states (7 atoms, 162 k-points, 1,296-point k-mesh for the density of states): 46 s on 16 vCPUs (AMD EPYC).", "Together these used 33 vCPU-minutes."]}}